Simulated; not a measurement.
{"formula": "NaLiMnSe3", "space_group": "P2_1/m", "property": "band gap", "method": {"name": "HSE06, without phonons or spin–orbit coupling", "program": "dft", "known_error": "In our tests HSE06 and r²SCAN disagreed on which magnets are half-metals, as on Co₂MnSi and Co₂FeSi, and we have no test of one spin's gap against measurement."}, "notes": ["HSE06 exaggerates a metal's splitting of the spins, and can make a half-metal of one that really has no such gap, or no moments.", "The calculation keeps the crystal's symmetry, so it could miss a gap that needs orbitals or charges to order, or atoms to pair.", "The remaining notes are on the crystal's structure and ground state.", "Without a U, r²SCAN can turn an insulating sulfide or selenide with moments into a metal, as r²SCAN did GaV₄S₈ in our tests, though most such metals had no gap in HSE06 either.", "r²SCAN can give a metal moments that are too large, or that the real one lacks, and can choose the wrong order."], "structure": {"cell": {"a": 7.329, "b": 3.794, "c": 9.423, "beta": 107.92}, "sites": [["Na", "2e", 0.206, 0.25, 0.1707], ["Li", "2e", 0.4243, 0.25, 0.8989], ["Mn", "2e", 0.8169, 0.25, 0.3478], ["Se", "2e", 0.4049, 0.25, 0.6364], ["Se", "2e", 0.7692, 0.25, 0.0702], ["Se", "2e", 0.942, 0.25, 0.6259]], "relaxed_in": "r²SCAN", "starting_structure": "a calculated one from the Alexandria database"}, "values": {"band_gap_eV": 0.0, "gap_of_one_spin_eV": 2.19}, "ground_state": {"method": "r²SCAN", "program": "dft", "energy_above_hull_meV_per_atom": 75, "band_gap_eV": 0.0, "magnetic_order": "ferromagnetic"}, "notes_on_the_results": {"notes": ["The valence and conduction bands overlap, by at least 0.38 eV.", "It is a half-metal in HSE06: the minority spin has a gap of 2.19 eV, with the Fermi level about 0.3 eV above the gap's lower edge.", "In r²SCAN it is a half-metal too."]}, "run_times": {"this_property": ["HSE06 single point with band energies, 2 runs (12 atoms, 70 k-points, bands at 7 k-points, spin-polarised): 94 s to 2.9 min each on 16 vCPUs (Intel Xeon).", "PBEsol+U single point, 6 runs (12 atoms, 12 k-points, spin-polarised): 9 to 13 s each on 4 vCPUs (Intel Xeon), summing to 65 s.", "PBEsol+U search for the lowest filling of the orbitals (12 atoms, 12 k-points, spin-polarised, light settings): 8 s on 4 vCPUs (Intel Xeon).", "Together these used 76 vCPU-minutes."]}}